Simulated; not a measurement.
{"formula": "Ta6Nb5Rh", "space_group": "Immm", "property": "electric field gradients and quadrupole couplings", "method": {"name": "r²SCAN", "program": "dft", "known_error": "In our tests on 74 crystals, 83 quadrupole couplings of various elements lay typically 10% from the measured ones, and within 25% four times in five, though small ones can be far off."}, "notes": ["The gradients are for atoms at rest. Vzz is the tensor's principal value of largest size. A coupling is the size of eQVzz/h, for the isotope's tabulated quadrupole moment Q (Stone, IAEA, INDC(NDS)-0833, 2021). A site's number counts its element's sites in the structure's order.", "Spin–orbit coupling is left out, which can move the gradients at and beside Ta. In our tests it moved some heavy elements' by next to nothing, and Bi's in Bi₂Se₃ by over half."], "caution": "Some of these results are doubtful; see the notes after them.", "values": {"sites": {"Ta1": {"Vzz_1e21_V_per_m2": -4.57, "asymmetry": 0.15, "isotope": "181Ta", "quadrupole_coupling_size_MHz": 350, "highest_NQR_line_MHz": 74.9}, "Ta2": {"Vzz_1e21_V_per_m2": -2.03, "asymmetry": 0.01, "isotope": "181Ta", "quadrupole_coupling_size_MHz": 156, "highest_NQR_line_MHz": 33.3}, "Nb1": {"Vzz_1e21_V_per_m2": 8.62, "asymmetry": 0.27, "Vzz_axis": "along b", "isotope": "93Nb", "quadrupole_coupling_size_MHz": 66.7, "highest_NQR_line_MHz": 11.0}, "Nb2": {"Vzz_1e21_V_per_m2": -0.79, "asymmetry": 0.73, "Vzz_axis": "along a", "isotope": "93Nb", "quadrupole_coupling_size_MHz": 6.14, "highest_NQR_line_MHz": 0.977}, "Nb3": {"Vzz_1e21_V_per_m2": -4.54, "asymmetry": 0.34, "Vzz_axis": "along b", "isotope": "93Nb", "quadrupole_coupling_size_MHz": 35.1, "highest_NQR_line_MHz": 5.8}, "Rh": {"Vzz_1e21_V_per_m2": null}}}, "structure": {"cell": {"a": 4.672, "b": 6.555, "c": 13.76}, "sites": [["Ta", "4g", 0, 0.2529, 0], ["Ta", "8l", 0, 0.2488, 0.3346], ["Nb", "2b", 0, 0.5, 0.5], ["Nb", "4i", 0, 0, 0.1648], ["Nb", "4j", 0.5, 0, 0.3333], ["Rh", "2c", 0.5, 0.5, 0]], "relaxed_in": "r²SCAN", "starting_structure": "a calculated one from the Alexandria database"}, "ground_state": {"method": "r²SCAN", "program": "dft", "energy_above_hull_meV_per_atom": 19, "magnetic_order": "none"}, "notes_on_the_results": {"notes": ["In 10²¹ V/m², Vzz comes out as −0.31 (asymmetry 0.85) at Rh. That isn't given as a value, since it changes much with the k-points.", "At Nb2, a coarser mesh of k-points changes the gradient by 14%.", "By Löwdin's projections, Nb1's d orbitals hold 4.48 electrons, and dxy + dx²−y² − (dxz + dyz)/2 − dz² is −0.01, with z along the axis of Vzz; Nb2's d orbitals hold 4.41 electrons, and dxy + dx²−y² − (dxz + dyz)/2 − dz² is +0.03, with z along the axis of Vzz; Nb3's d orbitals hold 4.50 electrons, and dxy + dx²−y² − (dxz + dyz)/2 − dz² is 0.00, with z along the axis of Vzz. These counts move charge from anions to cations, so they compare only between sites with like neighbours, and to about 0.03 electron. A positive imbalance makes Vzz more positive, but uneven p orbitals, which aren't counted, often outweigh it.", "At Ta1 and Ta2, a coarser mesh of k-points may change the gradient by up to a quarter, or by 0.04 × 10²¹ V/m² where it is small.", "Where the asymmetry is near 1, Vzz's sign and axis say little."]}, "run_times": {"this_property": ["r²SCAN single point with electric field gradients, 2 runs (12 atoms): 9 s (432 k-points) and 14 s (960 k-points) on 16 vCPUs (AMD EPYC).", "r²SCAN single point (12 atoms, 432 k-points): 12 s on 16 vCPUs (AMD EPYC).", "Together these used 9.3 vCPU-minutes."]}}